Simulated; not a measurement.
{"formula": "Ag5Sn3", "space_group": "Cmcm", "property": "plasma frequency and Fermi velocity", "method": {"name": "r²SCAN", "program": "The DFT code and BoltzTraP2 26.3.1", "known_error": "In our tests on 28 metals, its plasma frequencies missed the measured ones by 13% in the median and were mostly too high, most of all in the magnets Fe and FeSn, at 1.7 and 2.6 times the measured."}, "notes": ["BoltzTraP2 interpolated the bands from 1960 irreducible k-points. The sums over the Fermi surface are at 300 K, without spin–orbit coupling. The plasma frequency is Drude's, unscreened. All electrons are taken to have one mean free path λ, which isn't calculated. Correlations that make electrons heavier are left out.", "The remaining notes are on the crystal's structure and ground state.", "r²SCAN puts grey tin, the reference for Sn, about 0.1 eV per atom too far below white tin, the metal (against the real difference in Mehl et al., arXiv:2010.07168). So a metal's formation energy can be about 0.1 eV too high for each Sn atom, as our fit to measured intermetallics also finds, with a wide scatter. That changes its energy above the hull only where elemental Sn is a competing phase."], "structure": {"cell": {"a": 9.079, "b": 6.989, "c": 10.484}, "sites": [["Ag", "4c", 0, 0.0257, 0.25], ["Ag", "8f", 0, 0.3174, 0.0557], ["Ag", "8g", 0.2254, 0.3181, 0.25], ["Sn", "4c", 0, 0.619, 0.25], ["Sn", "8e", 0.2044, 0, 0]], "relaxed_in": "r²SCAN", "starting_structure": "a calculated one from the Alexandria database"}, "values": {"plasma_frequency_eV": 5.09, "rms_fermi_velocity_1e5_m_per_s": 7.37, "resistivity_times_mean_free_path_1e-16_ohm_m2": 15.2, "lowest_plasma_frequency_eV": 4.92, "highest_plasma_frequency_eV": 5.3, "resistivity_times_mean_free_path_along_best_axis_1e-16_ohm_m2": 14.5, "resistivity_times_mean_free_path_along_worst_axis_1e-16_ohm_m2": 16.0}, "ground_state": {"method": "r²SCAN", "program": "dft", "energy_above_hull_meV_per_atom": 115, "magnetic_order": "none"}, "notes_on_the_results": {"notes": ["The plasma frequency is 5.30 eV along c, 5.05 along a and 4.92 along b, with a root mean square of 5.09. On their own k-mesh, these sums have 0.38 states per eV and atom at the Fermi level.", "The resistivity times λ is 14.5 × 10⁻¹⁶ Ω m² along c, 15.1 along a and 16.0 along b, with a harmonic mean of 15.2."]}, "run_times": {"this_property": ["r²SCAN single point with band energies, 11 runs (16 atoms, 144 k-points): from 13 s (bands at 129 k-points) to 1.7 min (bands at 654 k-points) on 16 vCPUs, summing to 9.7 min.", "BoltzTraP2, band interpolation and Boltzmann transport, 5 runs (16 atoms, 6 bands): from 5 s (55 irreducible k-points) to 26 s (1,960 irreducible k-points) on 4 vCPUs (AMD EPYC), summing to 58 s.", "Together these used 2.7 vCPU-hours."]}}